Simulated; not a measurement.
{"formula": "ScGa6", "space_group": "P4/nbm", "property": "optical response and colour of a metal", "method": {"name": "r²SCAN", "program": "dft", "known_error": "In our tests on 21 metals, its reflectance near 633 nm missed the measured one by 4 percentage points in the median, but by 19 to 28 in copper, TiN and AuAl₂, and in an earlier test by 38 in VN."}, "notes": ["The spectrum is that of independent particles, without local fields or spin–orbit coupling. The free electrons' damping isn't calculated, but taken as 0.1 eV. The transitions between bands are smeared by 0.1 eV, and their lifetimes, which would smooth peaks and dips, are left out.", "A reflectance is a flat surface's at normal incidence, and the colour is that of its mirror reflection in daylight. They and ε are means over polarisations. The film is free-standing and has that mean ε, and the sunlight is AM1.5G. The sphere is far smaller than the wavelength, and a value for a range is a mean over photon energy.", "The lowest plasmon is taken as the first energy at which ε₁ rises through zero with an ε₂ under 2, or under 5 if that zero is sharp. The strongest peak of energy loss can lie far higher. Over 8 eV ε₁ often grazes zero, so the plasmon can be many eV wide, and another zero could have counted. Its energy hasn't been tested against measurement."], "values": {"unscreened_plasma_energy_of_free_electrons_eV": 4.67, "least_unscreened_plasma_energy_over_polarisations_eV": 3.39, "polarisation_of_plasmon_and_onset": "across c", "lowest_plasmon_eV": 14.17, "interband_onset_eV": null, "reflectance_percent": {"450 nm": 68, "550 nm": 65, "633 nm": 67, "650 nm": 67}, "permittivity_at_633_nm": {"ε1": -3.9, "ε2": 38}, "interband_ε2": {"0.5 eV": 53, "0.75 eV": 40, "1 eV": 47, "1.25 eV": 55, "1.5 eV": 49, "2 eV": 37, "3 eV": 27, "5 eV": 6.0}, "plasmonic_quality_−ε1/ε2_at_633_nm": 0.1, "colour_CIELAB": {"L*": 85, "a*": 1, "b*": -2, "C*": 2}, "sunlight_absorbed_by_an_opaque_piece_percent": 33, "daylight_through_a_10_nm_film_percent": 11, "width_of_hyperbolic_range_eV": 0.0, "absorption_of_a_small_sphere_in_water_um2_per_um3": {"400 to 700 nm": 7.6, "700 to 1350 nm": 2.5}, "mean_interband_ε2_from_800_to_2500_nm": 48}, "structure": {"origin_choice": 2, "cell": {"a": 5.846, "c": 7.356}, "sites": [["Sc", "2c", 0.75, 0.25, 0], ["Ga", "4g", 0.25, 0.25, 0.1614], ["Ga", "8m", 0.0768, 0.9232, 0.351]], "relaxed_in": "r²SCAN", "starting_structure": "a guess, made by putting other elements into another crystal's structure, and relaxing or resizing it with learned potentials"}, "ground_state": {"method": "r²SCAN", "program": "dft", "energy_above_hull_meV_per_atom": 49, "magnetic_order": "none"}, "notes_on_the_results": {"notes": ["The free electrons' plasma energy is 4.67 eV (5.2 across c and 3.4 along c). The plasmon is given for light polarised across c, where the crystal conducts best. That polarisation's ε₁ first rises through zero at 0.80 eV, but with an ε₂ of 50 that is too damped to count as a plasmon. The lowest zero that is sharp, or has little loss, is the plasmon at 14.17 eV.", "Up to 8 eV, the mean ε₂ of the transitions between bands has a local peak of 56 at 1.3 eV. For light polarised across c, the ε₂ of the transitions between bands is already over 1 at 0.3 eV, the lowest energy that is looked at, so no onset is given. A clear window, in which it stays under 1 just above the plasmon, is looked for only where the plasmon lies under 5 eV.", "At 633 nm, by axis, ε is −13 + 36i across c and 14 + 41i along c. Depending on the polarisation, it reflects 69% across c and 61% along c, a contrast of 8 points.", "The absorption of a small sphere of it in water has no strong, clear peak between 0.5 and 5 eV, but rises to 36 μm² per μm³ by 5 eV. The sphere's plasmon needs ε₁ near −3.5 and a small ε₂.", "From 1.32 eV to 2.71 eV, ε₁ is negative for one polarisation and positive for another, and that is the widest of several such stretches. But to count as hyperbolic it has to be larger in size than ε₂ in both, and no such range is 0.05 eV wide. Within that stretch it comes nearest at 1.92 eV, where ε is −14 + 38i across c and 15 + 40i along c."]}, "run_times": {"this_property": ["r²SCAN single point with independent-particle optics (14 atoms, 256 k-points, 176 bands, k·p interpolation between the k-points): 2.7 min on 4 vCPUs (Intel Xeon)."]}}